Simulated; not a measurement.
{"formula": "BaYSe2F", "space_group": "P4/mmm", "property": "lattice thermal conductivity", "of": {"temperature_K": 600}, "method": {"name": "the phonons' Boltzmann equation with three-phonon, four-phonon and isotope scattering, and wave-like tunnelling between branches, on forces from r²SCAN+rVV10", "program": "The DFT code, phono3py 4.13 and FourPhonon 1.3, with our own scripts for the force constants", "known_error": "In our tests near 300 K, some in PBEsol, crystals that were too anharmonic for this method or had imaginary modes came out at 0.3 to 4 times the measured value."}, "notes": ["The crystal is taken as perfectly ordered, and any mixing of its elements on one kind of site, as in a solid solution, would usually lower the conductivity, and greatly if their masses differ widely.", "Wavevectors q are in the reciprocal axes of the conventional cell.", "The remaining notes are on the crystal's structure and ground state.", "The gap in r²SCAN+rVV10 is typically 20 to 30% too narrow, by our tests."], "caution": "Some of these results are doubtful; see the notes after them.", "structure": {"cell": {"a": 5.564, "c": 4.335}, "sites": [["Ba", "1a", 0, 0, 0], ["Y", "1d", 0.5, 0.5, 0.5], ["Se", "2e", 0, 0.5, 0.5], ["F", "1c", 0.5, 0.5, 0]], "relaxed_in": "r²SCAN+rVV10", "starting_structure": "a calculated one from the Alexandria database"}, "values": {"conductivity_W_per_m_K": null}, "ground_state": {"method": "r²SCAN+rVV10", "program": "dft", "energy_above_hull_meV_per_atom": 53, "magnetic_order": "none"}, "notes_on_the_results": {"notes": ["The conductivity isn't settled, since at 600 K the calculated widths of its phonons are on average 26.1% of their frequencies, counting none as over 100%, and we trust this perturbation theory only up to 8%. Without four-phonon scattering, whose calculated rates are unsure once they are so high, the mean width would be 13.0%. The fitted force constants give no imaginary phonon.", "The solution itself came to 0.74 W/(m K), as a mean over directions. That and the figures below may be far off, and count as no values. In our tests, crystals that were too anharmonic mostly came out at 0.4 to 0.9 times their measured conductivities, but CuI at 4 times. The force constants were fitted to the forces in 102 randomly displaced supercells, with Born charges found by perturbation theory with r²SCAN.", "By direction, the solution came to 0.75 W/(m K) in the plane of a and b, and 0.71 along c.", "The heat capacity is 1.52 MJ/(m³ K). In displacements as large as classical thermal motion's, the cubic forces are 26% of the harmonic ones. The strongest bonds set that figure, which says little of a loosely held atom. Over all the modes, most of which carry little heat, the phonons' widths are on average 26.1% of their frequencies, and would be 13.0% without four-phonon scattering. Four-phonon collisions make 37% of the scattering of those that carry the heat.", "Half of the heat is carried by phonons below 124 cm⁻¹, and nine tenths below 232, in a spectrum that reaches 524 and whose widest gap runs from 274 to 442. Half is carried by free paths of over 0.83 nm, in modes that hold 11% of the heat capacity. Half is carried by phonons that are faster than 2.8 km/s, and half by those that live longer than 0.32 ps. These medians follow whichever modes still carry the heat, so more scattering can raise them.", "By frequency, in steps of 25 cm⁻¹ from zero, the shares of the heat are 8, 15, 8, 11, 10, 7, 11, 10, 7 and 9%, with 4% above 250. By branch, counted from the lowest at each wavevector, the first 6 carry 6, 12, 8, 3, 2 and 2%, and the other 9 together 67%.", "These are the 8 modes with the largest shares of the heat on this mesh of 2,535 wavevectors, each with its number of equivalent wavevectors, its frequency, speed and lifetime, and their joint share: branch 2 at q = (1/13, 0, 0), ×4, 11 cm⁻¹, 2.4 km/s, 18 ps, 1.8%; branch 3 at q = (1/13, 0, 0), ×4, 23 cm⁻¹, 4.5 km/s, 4.5 ps, 1.6%; branch 2 at q = (1/13, 0, 1/15), ×8, 23 cm⁻¹, 3.2 km/s, 4.2 ps, 1.3%; branch 2 at q = (1/13, 1/13, 1/15), ×8, 26 cm⁻¹, 2.9 km/s, 4.3 ps, 1.0%; branch 2 at q = (2/13, 1/13, 1/15), ×16, 31 cm⁻¹, 2.9 km/s, 1.9 ps, 0.8%; branch 3 at q = (1/13, 0, 1/15), ×8, 29 cm⁻¹, 3.8 km/s, 1.6 ps, 0.7%; branch 1 at q = (1/13, 0, 1/15), ×8, 16 cm⁻¹, 2.2 km/s, 4.6 ps, 0.7%; branch 3 at q = (1/13, 1/13, 0), ×4, 30 cm⁻¹, 4.3 km/s, 2.5 ps, 0.7%. The modes nearest Γ also stand for the longer waves that the mesh misses, so their shares, and those of the lowest frequencies, depend on the mesh. The four-phonon rates are sampled at random, so the lifetime and share of a mode that is scattered mostly that way can be far off.", "It would be 57% higher without four-phonon scattering, the same with one isotope of each element, and 1% lower by relaxation times, which treat every collision as resisting the flow. Tunnelling between modes gives 32% of it, or 0.24 W/(m K), which is left out of the shares of the heat above. Our own correction for the longest sound waves, which phono3py's mesh samples poorly, gives 3% of the conductivity. In grains of 100 nm, whose walls scatter every phonon, it is 0.73 W/(m K), or 99% as much. That includes 0.24 W/(m K) of tunnelling, which was calculated again with the walls' scattering added to the modes' widths. Of the heat in those grains, tunnelling aside, half is carried below 125 cm⁻¹ and nine tenths below 232, and the lowest three branches carry 25%. With tunnelling, the conductivity within such a grain is 0.74 W/(m K) along a, 0.74 along b and 0.70 along c. Tunnelling isn't calculated again for the mean values without four-phonon scattering and with one isotope of each element, but is held at 0.24 W/(m K).", "By the fitted force constants, the lowest optical mode at Γ is 46 cm⁻¹, moving the atoms mostly perpendicular to c, with 47% of its kinetic energy on Ba, 31% on F and 12% on Se; and the lowest mode of the waves that double the cell, at A, is 10 cm⁻¹, with 41% of its kinetic energy on Ba, 38% on Se and 21% on F. Under 40 cm⁻¹ the fit can be off by tens of cm⁻¹, and can hide a weak instability. A mode can be low because its atoms are heavy, so these shares needn't show which atom is held most loosely.", "At 600 K its phonons are strongly damped. Heat then also shifts their frequencies, which is left out, and can change the value by a third or more.", "A separate calculation of its harmonic spectrum, by frozen waves, found no imaginary mode at its own wavevectors."]}, "run_times": {"this_property": ["Drawing of randomly displaced supercells: 1 s on 4 vCPUs (AMD EPYC).", "r²SCAN+rVV10 single point, 74 runs: from 5 s (20 atoms, 18 k-points) to 37 s (30 atoms, 12 k-points) on 16 vCPUs (Intel Xeon), summing to 18 min.", "r²SCAN+rVV10 single point, 32 runs: from 14 s (20 atoms, 2×2×2 k-mesh) to 60 s (25 atoms, 9 k-points) on 4 vCPUs (Intel Xeon), summing to 15 min.", "r²SCAN DFPT permittivity and Born charges with their ground state (5 atoms, 108 k-points, further k-points of its own for the field's response): 27 s on 4 vCPUs (Intel Xeon).", "phono3py and FourPhonon, phonon Boltzmann transport with three-phonon scattering and randomly sampled four-phonon processes, after a fit of force constants to given forces (5 atoms, 2,535 three-phonon q-points): 4.7 min on 16 vCPUs (AMD EPYC).", "Together these used 7.0 vCPU-hours."]}}